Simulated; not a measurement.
{"formula": "Cs3CrSe4", "space_group": "Aem2", "property": "orbital make-up of the electronic states", "method": {"name": "r²SCAN+rVV10, with Löwdin's projections of the states", "program": "our DFT code", "known_error": "In our tests on 61 crystals, our DFT code and VASP agreed within 0.05 eV on a centre and 1 point on a share nine times in ten, but another choice of orbitals often changes a share by 10 to 60% of itself, and typically moves a centre by 0.1 eV, or by 0.3 for an early metal's d and 0.7 for a metal's p."}, "notes": ["Our DFT code projects the states on free atoms' orbitals, made orthogonal by Löwdin's method, and our own script averages over energy, so counts and shares are approximate.", "A shell's centre is the mean energy of the middle 80% of its filled states, over all its element's atoms, and its marks are the means around their 10% and 90% points. Its count includes its share of the bonds, so a formally empty shell has one too.", "Energies are from the Fermi level, and states are counted down to −17 eV. A shell may have gaps between its marks, so its centre is a mean and needn't be a level. Weight in a distant band can pull a mark far out, and the centre too.", "Densities of states are of both spins, and are converged to about 5%, except beside narrow peaks and in dips. Those at the Fermi level are averaged over about 0.1 eV, so beside a steep edge they take in its tail.", "The empty d shell of Cs isn't projected on, though those of Ca, Sr and Ba are. So the other atoms' figures take in part of that weight, and can read up to about a fifth higher than they would beside one of those three.", "The rest of the states lies in shells that aren't named, such as most elements' outer s, or in no orbital, as between the atoms. Most metals' empty p shells aren't projected on, so their neighbours' counts and shares take in part of that weight.", "These states are calculated without spin–orbit coupling, which would split Cs 5p and Se 4p.", "The remaining notes are on the crystal's structure and ground state.", "Without a U, r²SCAN+rVV10 can turn an insulating sulfide or selenide with moments into a metal, as r²SCAN did GaV₄S₈ in our tests, though most such metals had no gap in HSE06 either.", "r²SCAN+rVV10 can give a metal moments that are too large, or that the real one lacks, and can choose the wrong order."], "caution": "The crystal's structure or ground state is in some doubt; see the notes after the results.", "structure": {"cell": {"a": 12.828, "b": 10.902, "c": 8.566}, "sites": [["Cs", "4a", 0, 0, 0], ["Cs", "4b", 0.5, 0, 0.1669], ["Cs", "4c", 0.2096, 0.25, 0.1484], ["Cr", "4c", 0.2468, 0.25, 0.6445], ["Se", "4c", 0.0836, 0.25, 0.7526], ["Se", "4c", 0.3729, 0.25, 0.8283], ["Se", "8d", 0.2648, 0.0817, 0.494]], "relaxed_in": "r²SCAN+rVV10", "starting_structure": "a calculated one, made by putting other elements into a structure from the Materials Project or the Crystallography Open Database and relaxing it with the learned potential PET-OMat"}, "values": {"filled_shells": {"Cs 5p": {"electrons_per_atom": 6.0, "centre_eV": -8.66, "lower_mark_eV": -9.1, "upper_mark_eV": -8.4}, "Cr 3d": {"electrons_per_atom": 4.9, "centre_eV": -2.63, "lower_mark_eV": -4.4, "upper_mark_eV": -1.2}, "Se 4p": {"electrons_per_atom": 4.8, "centre_eV": -2.02, "lower_mark_eV": -3.2, "upper_mark_eV": -0.9}}, "states_at_the_fermi_level_per_eV_per_atom": 0.61, "mean_states_per_eV_per_atom_in_ranges_from_the_fermi_level": {"−1.5 to 0 eV": 0.58, "−0.3 to 0 eV": 0.39, "0 to 0.3 eV": 0.42, "0 to 1.5 eV": 0.32}, "shares_at_the_fermi_level_percent": {"Se 4p": 55, "Cr 3d": 39, "the rest": 6}, "states_at_the_fermi_level_per_eV_per_atom_of_its_element": {"Cr 3d": 1.93, "Se 4p": 0.67}}, "ground_state": {"method": "r²SCAN+rVV10", "program": "our DFT code", "energy_above_hull_meV_per_atom": 96, "magnetic_order": "ferromagnetic", "kind_of_order_is_decided_in_this_method": false}, "notes_on_the_results": {"notes": ["Within 1.5 eV of the Fermi level the density of states, per eV and atom and averaged over about 0.1 eV, is highest (2.18) at −0.95 eV. It stays above half of that from −1.13 to −0.83 eV. Unaveraged, it is under 0.002, as in a gap or a very light band, from about +0.33 to +1.08 eV.", "The remaining notes are on the crystal's structure and ground state.", "The crystal's relaxation began in space group I-43m with 8 atoms in the primitive cell, and didn't keep that symmetry.", "Another structure of this formula, one from Alexandria in space group Pnma, lies 65 meV per atom below the crystal.", "The magnetic order is undecided, since the lowest states are too close to rank with confidence.", "The ground state's Fermi level lies about 0.3 eV below a gap of about 0.8 eV, with 2 holes between them for every 16 atoms."]}, "run_times": {"this_property": ["Our DFT code, r²SCAN+rVV10 single point with density of states (32 atoms, 108 k-points, 300-point k-mesh for the density of states, spin-polarised): 30 min on 16 vCPUs (Intel Xeon)."]}}